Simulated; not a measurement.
{"film": "amorphous InGaZnO₄", "defect": "an oxygen vacancy", "method": "Plane-wave PAW DFT in VASP 6.6.1, with the potentials In_d, Ga_d_GW, Zn, O and H, at 450 eV, in a periodic amorphous cell of about 72 metal atoms, made self-consistent at the one k-point (¼, ¼, ¼). Each run begins with a rough one in PBEsol, which in a charged cell gives a BRMIX warning, as it starts from neutral atoms. Every run is a single point at a structure that r²SCAN relaxed in our DFT code, in a cell that a learned potential had quenched. A defect's structure is a minimum from a search about one site. It needn't be the lowest there, nor its charge the stable one. The cell has one defect for about 100 O, and a uniform background cancels any charge. Its O are matched to the perfect film's by the least movement, which also names any vacant site, and a distance from the defect is from the nearest of that site and its H. The O K edge is the absorption of X-rays by one O's 1s electron, in the dipole approximation, as the mean of three polarisations. The cell is made self-consistent, without spin, with a whole 1s electron or half of one taken from that O and from the cell, in the meta-GGA r²SCAN or LAK. With that density held, the empty levels are found at four special k-points. A line's energy is its level, plus the cost in total energy of the whole hole in the same functional, plus one constant for each method, which puts crystalline ZnO's highest peak at 537.6 eV, the median of seven published spectra, which span 1.1 eV. Lines are Gaussians, 1 eV wide at half height, and there are no vibrations or excitations of a second electron. Everything is for 528 to 548 eV. The edge is where the cross-section first reaches 0.25 Mb, the mean energy is weighted by it, and a peak is a maximum that stands out by 3% of the highest. An initial-state shift is the depth of r²SCAN's 1s level with no hole, less the mean in the perfect cell. For that, the levels of the half of the atoms that lie furthest from the defect are aligned with the perfect cell's. The O is the hydroxyl's, or at a vacancy the one within 4 Å whose level the vacancy changes most, up or down. It's compared with the O at the same site of the perfect film. A film's spectrum would be the mean over all its O. In, Ga and Zn count as bonded to O within 2.65, 2.35 and 2.5 Å, and to H within 2.45, 2.2 and 2.25, and H to O within 1.3.", "film's_making": "The film is modelled by 8 cubic, periodic and stoichiometric cells of 168 atoms, with no surface and no hydrogen of their own. A learned potential cooled each from a melt, at 10 K/ps from 1,900 to 700 K, at no pressure. r²SCAN relaxed the cells to zero pressure, though a cube keeps a shear stress of about 1 GPa, and aged them: it put a vacancy (neutral, and +2) or a proton at each O, or a hydride beside each metal atom, relaxed, undid that and relaxed again, and kept any form that was over 0.04 eV lower with no O–O or metal–metal bond. A wider search can still find lower ones. A sputtered or ALD film isn't made so, and its structure may differ.", "known_errors": "At three sites in r²SCAN with a whole hole, a 3×3×3 mesh in place of the four k-points changed the cross-section by 1% on average, and moved the edge and peaks by at most 0.1 eV, though a faint peak can come or go. No larger cell was tried, and no second code has repeated a spectrum.", "lab_check": "Six measured peaks of crystalline β-Ga₂O₃, In₂O₃ and Mg(OH)₂ were compared with our nearest ones. On the scale that we had fixed beforehand, from the highest peaks of ZnO and MgO, r²SCAN's with a whole hole were 1.0 eV off on average, or 30% of the peaks' spacing, which misses our bar of 15%. That matched different peaks of MgO, so after seeing the spectra we set the scale here on ZnO alone. On it the miss is 0.5 eV (15%) with a whole hole in either functional, which is no fresh test. Half a hole does as well on the oxides, but gives no separate first peak in the hydroxide. The heights weren't checked, and we found no measured spectrum of a film like these or of a defect.", "series": "O K edges: oxygen vacancies in amorphous InGaZnO₄", "cell": {"name": "cell 8, site 101", "atoms_with_no_defect": "In24 Ga24 Zn24 O96", "side_Å": 12.92, "film's_density_g/cm³": 5.84}, "charge": "0", "metals_about_the_vacant_site_in_the_perfect_film": "InGaZn", "atoms_within_4_Å_of_the_defect_or_described_below,_by_their_numbers_in_this_cell,_xyz_in_Å": "the vacant site: 0.00 0.00 0.00; In 11: -1.28 0.89 0.26; Ga 40: -0.43 -1.34 -0.82; O 114: 0.97 -2.42 -0.13; O 85: 0.36 2.42 0.93; Zn 59: 2.10 1.58 0.36; O 74: -0.12 -0.78 -2.56; O 126: -1.14 -1.72 1.89; O 142: 2.23 0.96 -1.43; O 164: -1.52 1.05 2.39; Zn 69: 0.80 -2.38 1.77; O 118: -1.52 -2.87 -0.94; Ga 42: -0.70 -0.43 3.34; In 20: 1.08 0.77 -3.19; O 84: -2.55 2.32 -0.62; O 132: 1.12 -1.12 3.17; Zn 57: -0.04 2.39 2.95; O 115: 3.02 1.36 2.03; O 121: -0.15 2.57 -2.99", "about_this_form": ["The perfect film here is a lower form of the cell, to which the search for this defect led."], "O": "atom 85", "is": "the most changed O within 4 Å", "neighbours_(and_how_many_O_each_metal_has)": "Ga at 1.88 Å (4 O), Zn at 2.02 Å (3 O), Zn at 2.06 Å (5 O), In at 2.34 Å (3 O)", "from_the_defect_Å": 2.62, "in_the_perfect_film": "Ga at 1.83 Å (4 O), Zn at 1.95 Å (5 O), Zn at 1.98 Å (4 O)", "moved_from_there_Å": 0.68, "initial-state_shift_in_r²SCAN_eV": 0.52, "of_which_the_change_from_the_perfect_film_eV": 0.62, "absorption_in_the_perfect_film": {"cross-section_in_Mb_at_every_0.5_eV_from_528_eV": {"r²SCAN, whole hole": "0.00 0.00 0.00 0.00 0.00 0.00 0.02 0.07 0.21 0.45 0.67 0.77 0.81 0.91 1.02 1.11 1.01 0.88 0.80 0.69 0.58 0.50 0.49 0.53 0.58 0.58 0.51 0.46 0.44 0.43 0.47 0.50 0.47 0.40 0.33 0.29 0.30 0.33 0.36 0.34 0.32", "r²SCAN, half a hole": "0.00 0.00 0.00 0.00 0.00 0.02 0.05 0.12 0.24 0.41 0.60 0.68 0.71 0.83 1.03 1.13 1.12 1.12 1.05 0.92 0.76 0.66 0.64 0.64 0.69 0.71 0.65 0.61 0.56 0.56 0.59 0.60 0.55 0.45 0.38 0.36 0.38 0.40 0.40 0.37 0.37", "LAK, whole hole": "0.00 0.00 0.00 0.00 0.00 0.01 0.03 0.09 0.26 0.51 0.68 0.75 0.81 0.90 1.00 1.07 0.98 0.87 0.76 0.64 0.53 0.47 0.47 0.52 0.55 0.54 0.48 0.44 0.42 0.42 0.46 0.49 0.46 0.38 0.32 0.29 0.29 0.32 0.35 0.33 0.32"}, "peaks_in_eV_(and_Mb)": {"r²SCAN, whole hole": "535.5 (1.11), 540.2 (0.59), 543.5 (0.50), 547.0 (0.36)", "r²SCAN, half a hole": "535.6 (1.13), 540.3 (0.72), 543.3 (0.61), 546.6 (0.41)", "LAK, whole hole": "535.4 (1.07), 540.2 (0.55), 543.5 (0.49)"}, "edge_eV": {"r²SCAN, whole hole": 532.1, "r²SCAN, half a hole": 532.03, "LAK, whole hole": 531.99}, "mean_energy_eV": {"r²SCAN, whole hole": 538.62, "r²SCAN, half a hole": 538.9, "LAK, whole hole": 538.54}}, "absorption_with_the_defect": {"cross-section_in_Mb_at_every_0.5_eV_from_528_eV": {"r²SCAN, whole hole": "0.00 0.00 0.00 0.00 0.00 0.00 0.02 0.05 0.12 0.29 0.65 1.08 1.28 1.20 1.11 0.91 0.81 0.78 0.80 0.74 0.60 0.54 0.58 0.60 0.57 0.51 0.44 0.43 0.42 0.42 0.40 0.39 0.37 0.33 0.32 0.32 0.32 0.33 0.33 0.30 0.29", "r²SCAN, half a hole": "0.00 0.00 0.00 0.00 0.00 0.01 0.04 0.09 0.16 0.32 0.61 0.93 1.11 1.23 1.18 1.03 0.95 1.00 1.07 0.94 0.78 0.75 0.77 0.80 0.74 0.62 0.56 0.54 0.53 0.51 0.49 0.49 0.45 0.41 0.40 0.38 0.38 0.38 0.35 0.33 0.33", "LAK, whole hole": "0.00 0.00 0.00 0.00 0.00 0.00 0.02 0.06 0.14 0.35 0.71 1.09 1.22 1.15 1.06 0.86 0.78 0.78 0.79 0.70 0.56 0.52 0.56 0.56 0.52 0.46 0.42 0.41 0.41 0.41 0.40 0.39 0.37 0.34 0.31 0.31 0.31 0.33 0.32 0.30 0.29"}, "peaks_in_eV_(and_Mb)": {"r²SCAN, whole hole": "534.0 (1.28), 539.5 (0.60)", "r²SCAN, half a hole": "534.6 (1.24), 536.9 (1.07), 539.5 (0.80)", "LAK, whole hole": "533.9 (1.22), 539.3 (0.57)"}, "edge_eV": {"r²SCAN, whole hole": 532.41, "r²SCAN, half a hole": 532.32, "LAK, whole hole": 532.31}, "mean_energy_eV": {"r²SCAN, whole hole": 538.36, "r²SCAN, half a hole": 538.61, "LAK, whole hole": 538.32}}, "change_from_the_perfect_film_eV": {"edge": {"r²SCAN, whole hole": 0.31, "r²SCAN, half a hole": 0.28, "LAK, whole hole": 0.32}, "mean energy": {"r²SCAN, whole hole": -0.26, "r²SCAN, half a hole": -0.3, "LAK, whole hole": -0.22}}, "run_times": ["r²SCAN ground state, with core levels and field gradients, in VASP, 2 runs (167 to 168 atoms): 454 to 681 s each on 16 vCPUs (AMD EPYC, Intel Xeon).", "r²SCAN single point with a core hole, and its absorption at that density, in VASP, 2 runs (167 to 168 atoms): 1,886 to 2,101 s each on 16 vCPUs (AMD EPYC).", "r²SCAN single point with half a core hole, and its absorption at that density, in VASP, 2 runs (167 to 168 atoms): 1,730 to 2,545 s each on 16 vCPUs (AMD EPYC).", "LAK single point with a core hole, and its absorption at that density, in VASP, 2 runs (167 to 168 atoms): 2,760 to 3,650 s each on 16 vCPUs (AMD EPYC).", "LAK ground state, with core levels and field gradients, in VASP, 2 runs (167 to 168 atoms): 684 to 705 s each on 16 vCPUs (Intel Xeon)."]}